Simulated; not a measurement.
{"formula": "Ca2MgSbN", "space_group": "P4/mmm", "property": "electric field gradients and quadrupole couplings", "method": {"name": "r²SCAN", "program": "dft", "known_error": "These runs use's own PAW data, which differ from the ground state's."}, "notes": ["The gradients are for atoms at rest. Vzz is the tensor's principal value of largest size. A coupling is the size of eQVzz/h, for the isotope's tabulated quadrupole moment Q (Stone, IAEA, INDC(NDS)-0833, 2021).", "Spin–orbit coupling is left out, which can move the gradients at and beside Sb. In our tests it moved some heavy elements' by next to nothing, and Bi's in Bi₂Se₃ by over half."], "caution": "Some of these results are doubtful; see the notes after them.", "structure": {"cell": {"a": 4.897, "c": 4.31}, "sites": [["Ca", "2e", 0, 0.5, 0.5], ["Mg", "1a", 0, 0, 0], ["Sb", "1c", 0.5, 0.5, 0], ["N", "1b", 0, 0, 0.5]], "relaxed_in": "r²SCAN", "starting_structure": "a calculated one from the Alexandria database"}, "values": {"sites": {"Ca": {"Vzz_1e21_V_per_m2": -7.31, "asymmetry": 0.11, "isotope": "43Ca", "quadrupole_coupling_size_MHz": 7.21, "highest_NQR_line_MHz": 1.54}, "Mg": {"Vzz_1e21_V_per_m2": -5.27, "asymmetry": 0.0, "isotope": "25Mg", "quadrupole_coupling_size_MHz": 25.3, "highest_NQR_line_MHz": 7.6}, "Sb": {"Vzz_1e21_V_per_m2": -16.3, "asymmetry": 0.0, "Vzz_axis": "along c", "isotope": "121Sb", "quadrupole_coupling_size_MHz": 214, "highest_NQR_line_MHz": 64.2}, "N": {"Vzz_1e21_V_per_m2": 3.61, "asymmetry": 0.0, "isotope": "14N", "quadrupole_coupling_size_MHz": 1.78, "highest_NQR_line_MHz": 1.34}}}, "ground_state": {"method": "r²SCAN", "program": "dft", "energy_above_hull_meV_per_atom": 34, "magnetic_order": "none"}, "notes_on_the_results": {"notes": ["By Löwdin's projections in the DFT code, Sb's p orbital along the axis of Vzz holds 1.46 electrons, and the two across it 1.44 each on average. These counts move charge from anions to cations, so they compare only between sites with like neighbours, and to about 0.03 electron. In our tests an imbalance of under 0.2 electron followed the gradient poorly.", "At Ca, Mg and N, a coarser mesh of k-points may change the gradient by up to a quarter, or by 0.04 × 10²¹ V/m² where it is small.", "The remaining notes are on the crystal's structure and ground state.", "The ground state's bands, in r²SCAN, touch or overlap only slightly, and that functional can close a real gap."]}, "run_times": {"this_property": ["r²SCAN single point with electric field gradients (5 atoms, 3,744 k-points): 30 s on 4 vCPUs (Intel Xeon).", "r²SCAN single point with electric field gradients on a coarser k-mesh as a check (5 atoms, 1,764 k-points): 9 s on 4 vCPUs (AMD EPYC).", "r²SCAN single point (5 atoms, 360 k-points): 8 s on 4 vCPUs (AMD EPYC).", "Together these used 3.1 vCPU-minutes."]}}